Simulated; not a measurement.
{"formula": "TlCuIF2", "space_group": "P2_1/m", "property": "refractive index and optical absorption", "method": {"name": "r²SCAN by independent particles, moved to HSE06's gap, without excitons, local fields, phonons or spin–orbit coupling", "program": "dft", "known_error": "We have no test on magnets, and in our tests on 54 other crystals with direct gaps over 1.2 eV, it missed the refractive index measured below the gap by 3% on average."}, "notes": ["Spin–orbit coupling, which is left out, may change the gap and this spectrum.", "The onsets share the error of HSE06's gap. In our tests on 44 magnetic insulators of 3d metals, HSE06 missed the measured gap, mostly an edge of absorption, by 0.7 eV on average, and was usually too wide.", "Coordinates of k are in the reciprocal axes of the conventional cell.", "The remaining notes are on the crystal's structure and ground state.", "r²SCAN binds monovalent Cu in halides too weakly against divalent Cu and the metal, by 0.3 to 0.5 eV for each Cu atom in our tests against measurement. So it makes the real CuCl, CuBr and CuI unstable, and halides with less Cu too stable.", "With spin–orbit coupling a gap in r²SCAN is usually too narrow, so it needn't be nearer the real one than the gap without.", "r²SCAN can choose the wrong magnetic order, or give one to a crystal that really has none."], "caution": "Some of these results are doubtful; see the notes after them.", "structure": {"cell": {"a": 4.25, "b": 7.871, "c": 6.726, "beta": 104.52}, "sites": [["Tl", "2e", 0.287, 0.25, 0.5611], ["Cu", "2a", 0, 0, 0], ["I", "2e", 0.6224, 0.25, 0.0958], ["F", "4f", 0.1341, 0.5524, 0.2743]], "relaxed_in": "r²SCAN", "starting_structure": "a calculated one from the Alexandria database"}, "values": {"refractive_index_at_long_wavelengths": 2.31, "electronic_permittivity": 5.33, "refractive_index_at_589_nm": 3.15, "refractive_index_at_589_nm_by_polarisation": {"nearly perpendicular to the ab plane": 2.4, "along b": 3.41, "at 9° from a": 3.53}, "birefringence_at_long_wavelengths": 0.305, "birefringence_at_589_nm": 1.135, "abbe_number": null, "onset_of_direct_absorption_at_1_per_μm_eV": 1.95, "onset_above_band_gap_eV": 0.31, "onset_of_direct_absorption_at_10_per_μm_eV": 2.09, "direct_absorption_at_589_nm_per_μm": 11, "efficiency_of_an_ideal_solar_cell_0.5_μm_thick_by_direct_absorption_percent": 20.0}, "ground_state": {"method": "r²SCAN", "program": "dft", "energy_above_hull_meV_per_atom": 61, "magnetic_order": "ferromagnetic", "kind_of_order_is_decided_in_this_method": false}, "notes_on_the_results": {"notes": ["Every transition is moved up by 0.95 eV, which makes the least direct gap 1.86 eV, as in HSE06. The band gap in HSE06 is 1.64 eV, and without phonons nothing is absorbed between the two.", "The transition across r²SCAN's least direct gap, at a point near k = (0.05, 0.01, −0.52), is forbidden or nearly so: its Kane energy 2|p|²/m is under 0.01 eV. No transition at that point up to 3.0 eV higher has a mean Kane energy of 1 eV.", "The polarisations' onsets lie close together: their spread, from where one reaches 1 per μm to where all do, is 0.08 eV.", "Up to 9 eV, the mean ε₂, smoothed by 0.1 eV, has peaks of 6.1 at 2.3 eV and 6.0 at 6.5 eV.", "Light of 589 nm lies above the direct gap, so the index there is the real part of a complex one, which we haven't tested and which can change fast with the wavelength. The mean index doesn't rise from 656 nm to 486, where it is 2.86 and 2.46, so it has no Abbe number.", "Sunlight (AM1.5G) offers 24.3 mA/cm² above the band gap of 1.64 eV, of which a film 500 nm thick on a mirror, with no reflection at its front, absorbs 16.3 by direct transitions. With only the radiative loss of a perfect absorber with that gap, a film's efficiency would be 20.0%. That is as uncertain as the absorption near the edge.", "The shift exceeds the gap that it corrects, so the strength of the absorption near the edge is uncertain. Where that absorption is strong, the index is uncertain too, even at long wavelengths. In a magnet one shift for all transitions is crude, and those within an ion's own shell, which colour many such crystals, are missing. With Tl, spin–orbit coupling could lower the edge by anything from almost nothing to about 1.2 eV, and no value from this spectrum is corrected for that. If p, d or f levels of Tl and I form a band edge, spin–orbit coupling mixes them, which can brighten a weak or forbidden transition, though not one that parity forbids.", "The remaining notes are on the crystal's structure and ground state.", "The crystal's relaxation began in space group Cmcm with 10 atoms in the primitive cell, and didn't keep that symmetry.", "The magnetic order is undecided, since an order that lay near or below parallel spins in rougher runs has no final run on this structure.", "Without a U, the gap in r²SCAN of a compound with moments on an open d shell can be several times too narrow."]}, "run_times": {"this_property": ["HSE06 single point with band energies (10 atoms, 45 k-points, bands at 13 k-points, spin-polarised): 78 s on 16 vCPUs (Intel Xeon).", "r²SCAN single point with independent-particle optics (10 atoms, 192 k-points, 96-point k-mesh for the optics, 106 bands, k·p interpolation between the k-points, spin-polarised): 20 s on 16 vCPUs (AMD EPYC).", "r²SCAN single point with independent-particle optics (10 atoms, 192 k-points, 1 k-point for the optics, 15 empty bands, spin-polarised): 16 s on 16 vCPUs (AMD EPYC).", "Together these used 30 vCPU-minutes."]}}